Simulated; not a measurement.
{"material": "amorphous SiO₂/largely crystalline HfO₂ with an oxide layer of 75% Be and 25% Y", "family": "dipole layers between amorphous silica and largely crystalline hafnia", "design": {"dopant": "Be", "codopant": "Y", "share": 25}, "added_cations_1e14_per_cm2": {"Be": 5.44, "Y": 1.81}, "method": "Learned potentials made this structure. NEP89 quenched the two films, and PET-MAD relaxed them, and then, with every mass set to 25 u, melted the middle of the stack at 5000 K, held it at 3200 K for 4.5 ps, cooled it to 1400 K in 9 ps and then to 100 K, and relaxed it. r²SCAN at 500 eV (PAW, Γ point, dipole correction) then relaxed it for up to 12 steps, towards 0.12 eV/Å. Atoms tagged 0 stayed where the potentials put them, and those tagged 2 moved as one body. The undoped stacks' and crystalline oxides' values were calculated beforehand in the DFT code, with the same PAW files. A threshold shift is the vacuum step of a blank, which is the same stack with a layer of HfO₂, less this stack's.", "check_against_measurements": "This method missed its check: for six elements, differences between mean shifts were 0.32 V off, where 0.25 was allowed and predicting no change gives 0.44. That supports a large change's direction, and not its size. The other quantities are unchecked. No measured shift was compared for Be. Measured with Y alone, in other stacks: −0.14 V for 0.1 nm of its oxide, and −0.22 V for 0.7 nm (Zheng et al., IEEE Transactions on Electron Devices, 2022).", "limits": "There is no silicon channel, gate metal or fixed charge, and the layer was put at the interface by hand. The potentials have no explicit long-range electrostatics. PET-MAD's energies favour large dipoles more than r²SCAN's do, so it probably exaggerates differences between layers. The slab's free faces can set its gap. The melt's height is fixed by an assumed volume for each oxide, which the added thickness mostly repeats.", "note": "This is one small glass. Its step scatters from glass to glass by 0.6 to 1.2 V, depending on the layer, so only the mean of many is a prediction. A state's shares are as the DFT code divides it among the atoms, and another division would give other shares.", "zero_of_the_shifts": "The blank only adds HfO₂ to HfO₂, which should shift nothing, yet its vacuum step lies 0.26 ± 0.05 V from that of the stack with no layer, for an unknown cause. So the zero of these shifts is unsure by about that much, and those from the blank were mostly more negative than the measured ones. This layer's mean shift is negative from the blank and positive from the stack with no layer, so the calculation doesn't show which way it moves a threshold.", "threshold_shift_of_all_cells_V": {"mean": -0.084, "standard_error": 0.073, "cells": 128, "mean_from_the_stack_with_no_layer": 0.18}, "r2SCAN": {"vacuum_step_hafnia_less_silica_eV": -0.797, "slab_gap_eV": 4.546, "highest_filled_state_shares": {"Si": 0.0, "O": 0.92, "Hf": 0.04, "Y": 0.0, "Be": 0.04}, "lowest_empty_state_shares": {"Si": 0.0, "O": 0.42, "Hf": 0.57, "Y": 0.0, "Be": 0.01}, "threshold_shift_V": -1.285, "largest_force_left_eV_per_angstrom": 0.031, "dopants": {"Be": {"effective_coordination_number": 3.01, "oxygen_bond_angstrom": 1.563, "share_of_its_oxygens_on_Si": 0.64, "share_of_its_oxygens_on_Hf": 0.36}, "Y": {"effective_coordination_number": 4.82, "oxygen_bond_angstrom": 2.271, "share_of_its_oxygens_on_Si": 0.44, "share_of_its_oxygens_on_Hf": 0.56}}, "Si_O_Si_bridges": 42, "oxygens_on_one_Si": 12, "O_O_bonds": 0}, "structure_from_the_learned_potentials": {"cell_angstrom": [10.5, 10.5, 28.0], "elements": "Si Si Si O O Si O Si O O O O O Si O Si O Si O O O Si O O Si O O O O O Si Si Si O Si Si O Si O O O O Si O Si O O O O O Si Si O O O Si Si O O O Si O O Si O O O O O O O O Hf O O O Hf O O O O O O O O O O O Hf Hf O O O O Hf O Hf Hf Hf Hf Hf O O O O Hf O Hf O Hf Hf O O O O Hf O O Hf O Hf Hf Hf O O Hf Hf O Hf Hf O O O O Hf O O O O O O O O O O Y Be Be O O Be O O Be O O Be Y O Be O", "tags": "10000010011110101010001000001111110011000001101000111111111011110110100012221221221222211111122111212121121212221121112221122111221221211122122111111111111111111", "positions_angstrom": [[4.474, 6.039, 11.909], [4.351, 6.326, 8.833], [2.448, 8.462, 7.984], [2.838, 4.144, 6.144], [7.627, 9.33, 5.286], [5.653, 1.527, 7.733], [5.141, 0.775, 9.045], [7.677, 0.293, 5.98], [6.146, 0.677, 6.414], [8.517, 5.161, 12.578], [6.899, 8.748, 10.893], [3.995, 6.269, 10.39], [4.975, 7.526, 12.43], [7.079, 5.138, 6.086], [8.724, 0.101, 12.267], [1.261, 4.443, 6.394], [2.009, 4.265, 10.4], [0.442, 7.311, 6.334], [4.469, 9.572, 10.895], [1.574, 8.473, 6.6], [0.241, 3.421, 5.592], [9.214, 2.897, 5.909], [8.929, 2.653, 12.112], [8.537, 1.519, 5.25], [8.112, 7.9, 5.916], [5.745, 7.101, 8.674], [7.882, 7.853, 7.537], [10.353, 6.924, 7.785], [9.854, 4.09, 10.254], [0.521, 1.253, 11.458], [0.124, 7.591, 9.256], [9.413, 1.293, 11.348], [8.289, 7.956, 10.823], [0.51, 6.28, 10.092], [7.291, 6.694, 8.526], [4.309, 4.074, 6.822], [6.169, 9.775, 13.173], [9.847, 10.08, 15.204], [3.362, 9.729, 8.332], [4.557, 2.524, 7.135], [8.149, 4.062, 5.525], [8.451, 0.153, 7.398], [8.473, 1.536, 8.267], [9.512, 8.555, 9.951], [3.903, 10.492, 9.681], [7.405, 5.312, 7.678], [1.42, 8.525, 9.223], [3.285, 7.091, 7.898], [7.002, 2.208, 8.336], [9.685, 7.836, 5.482], [5.595, 8.949, 11.869], [9.552, 4.142, 11.888], [7.973, 6.582, 9.987], [3.017, 5.475, 12.643], [8.213, 2.021, 17.092], [8.44, 2.156, 15.458], [2.119, 1.306, 11.782], [8.972, 1.217, 9.788], [0.241, 9.329, 13.948], [4.376, 4.826, 8.257], [2.046, 4.239, 12.026], [5.557, 4.964, 12.314], [2.593, 2.764, 12.37], [0.691, 4.737, 9.578], [0.984, 4.418, 8.013], [2.83, 0.991, 10.345], [0.954, 6.469, 14.762], [9.368, 2.627, 7.507], [8.437, 9.558, 14.457], [7.318, 6.586, 5.352], [1.026, 5.926, 5.756], [5.529, 4.662, 5.897], [3.895, 8.162, 17.397], [3.784, 6.368, 20.928], [6.271, 1.122, 22.687], [3.784, 9.868, 20.93], [6.603, 2.696, 18.609], [6.314, 6.369, 20.73], [1.066, 6.364, 20.751], [5.26, 4.501, 19.042], [6.27, 4.62, 22.684], [3.472, 1.115, 22.748], [7.664, 9.286, 16.899], [8.711, 8.116, 22.75], [1.026, 4.615, 22.707], [6.271, 8.125, 22.68], [9.04, 2.862, 20.936], [2.362, 8.11, 18.779], [1.24, 9.897, 18.551], [6.553, 9.737, 18.61], [5.117, 8.237, 19.077], [10.448, 4.634, 19.113], [2.527, 4.64, 18.734], [6.313, 9.875, 20.726], [2.323, 6.366, 22.331], [10.432, 6.382, 17.234], [1.374, 6.305, 18.624], [9.322, 4.659, 17.214], [10.158, 1.113, 21.23], [3.863, 1.095, 17.496], [7.564, 9.867, 22.315], [2.307, 8.079, 13.515], [1.068, 9.867, 20.75], [5.23, 6.399, 17.31], [2.381, 1.109, 18.901], [2.322, 2.864, 22.33], [2.723, 6.357, 16.875], [10.155, 4.613, 21.233], [7.67, 0.927, 19.075], [7.564, 6.366, 22.317], [2.323, 9.866, 22.331], [9.04, 9.864, 20.934], [10.385, 8.276, 19.085], [5.134, 1.085, 19.066], [6.315, 2.865, 20.728], [1.329, 2.938, 18.536], [8.403, 3.806, 15.368], [7.952, 6.372, 17.023], [7.563, 2.863, 22.316], [3.471, 8.116, 22.747], [4.902, 4.618, 21.211], [4.067, 4.538, 17.256], [6.64, 6.197, 18.644], [1.068, 2.86, 20.748], [3.786, 2.867, 20.932], [9.068, 7.971, 17.568], [2.943, 6.467, 14.774], [10.346, 9.472, 16.631], [4.901, 8.12, 21.209], [4.903, 1.118, 21.21], [2.494, 0.257, 12.905], [1.027, 8.117, 22.708], [8.71, 4.613, 22.748], [7.21, 6.702, 14.254], [10.156, 8.116, 21.233], [7.69, 7.993, 19.054], [10.335, 1.064, 18.879], [4.352, 4.923, 15.201], [1.027, 1.117, 22.708], [8.713, 1.112, 22.749], [8.859, 7.82, 12.37], [9.041, 6.365, 20.938], [3.47, 4.617, 22.746], [5.196, 9.892, 17.023], [9.793, 1.192, 15.21], [6.363, 8.555, 15.16], [1.949, 9.516, 13.405], [7.494, 0.281, 13.501], [2.856, 2.801, 17.054], [4.232, 7.936, 15.368], [8.272, 6.546, 13.171], [0.174, 3.254, 16.99], [5.361, 2.779, 17.047], [9.208, 9.274, 13.04], [2.664, 9.937, 17.053], [0.527, 4.398, 12.573], [8.928, 1.242, 18.263], [6.468, 4.663, 14.228], [7.339, 1.557, 14.425], [0.912, 7.753, 14.048], [7.776, 4.377, 18.541]]}, "structure_after_r2SCAN": {"cell_angstrom": [10.5, 10.5, 28.0], "elements": "Si Si Si O O Si O Si O O O O O Si O Si O Si O O O Si O O Si O O O O O Si Si Si O Si Si O Si O O O O Si O Si O O O O O Si Si O O O Si Si O O O Si O O Si O O O O O O O O Hf O O O Hf O O O O O O O O O O O Hf Hf O O O O Hf O Hf Hf Hf Hf Hf O O O O Hf O Hf O Hf Hf O O O O Hf O O Hf O Hf Hf Hf O O Hf Hf O Hf Hf O O O O Hf O O O O O O O O O O Y Be Be O O Be O O Be O O Be Y O Be O", "tags": "10000010011110101010001000001111110011000001101000111111111011110110100012221221221222211111122111212121121212221121112221122111221221211122122111111111111111111", "positions_angstrom": [[4.428, 5.893, 11.858], [4.351, 6.326, 8.833], [2.448, 8.462, 7.984], [2.838, 4.144, 6.144], [7.627, 9.33, 5.286], [5.653, 1.527, 7.733], [5.142, 0.774, 9.051], [7.677, 0.293, 5.98], [6.146, 0.677, 6.414], [8.471, 4.96, 12.545], [6.894, 8.608, 10.824], [3.933, 6.207, 10.364], [4.966, 7.374, 12.367], [7.079, 5.138, 6.086], [8.692, -0.119, 12.174], [1.261, 4.443, 6.394], [1.97, 4.083, 10.361], [0.442, 7.311, 6.334], [4.461, 9.418, 10.794], [1.574, 8.473, 6.6], [0.241, 3.421, 5.592], [9.214, 2.897, 5.909], [8.931, 2.465, 12.077], [8.537, 1.519, 5.25], [8.112, 7.9, 5.916], [5.745, 7.101, 8.674], [7.882, 7.853, 7.537], [10.353, 6.924, 7.785], [9.817, 4.007, 10.224], [0.508, 1.026, 11.453], [0.154, 7.526, 9.273], [9.403, 1.106, 11.323], [8.294, 7.831, 10.805], [0.539, 6.202, 10.09], [7.291, 6.694, 8.526], [4.309, 4.074, 6.822], [6.09, 9.61, 13.062], [9.739, 9.753, 15.112], [3.362, 9.729, 8.332], [4.557, 2.524, 7.135], [8.149, 4.062, 5.525], [8.451, 0.153, 7.398], [8.473, 1.536, 8.267], [9.53, 8.467, 9.981], [3.924, 10.448, 9.671], [7.405, 5.312, 7.678], [1.433, 8.483, 9.236], [3.285, 7.091, 7.898], [7.002, 2.208, 8.336], [9.685, 7.836, 5.482], [5.568, 8.78, 11.765], [9.517, 3.967, 11.858], [7.996, 6.476, 9.955], [2.971, 5.279, 12.552], [8.065, 1.628, 16.951], [8.325, 1.806, 15.328], [2.093, 1.112, 11.809], [8.983, 1.139, 9.757], [0.176, 9.092, 13.844], [4.376, 4.826, 8.257], [2.009, 4.027, 11.977], [5.498, 4.807, 12.25], [2.557, 2.574, 12.384], [0.668, 4.653, 9.578], [0.984, 4.418, 8.013], [2.841, 0.889, 10.381], [0.774, 6.238, 14.568], [9.368, 2.627, 7.507], [8.348, 9.269, 14.339], [7.318, 6.586, 5.352], [1.026, 5.926, 5.756], [5.529, 4.662, 5.897], [3.719, 7.646, 17.251], [3.583, 5.824, 20.742], [6.07, 0.578, 22.501], [3.583, 9.323, 20.743], [6.395, 2.194, 18.431], [6.112, 5.824, 20.544], [0.865, 5.82, 20.565], [5.049, 3.96, 18.857], [6.069, 4.075, 22.498], [3.27, 0.57, 22.561], [7.481, 8.801, 16.731], [8.51, 7.572, 22.564], [0.824, 4.07, 22.521], [6.07, 7.58, 22.494], [8.839, 2.317, 20.749], [2.186, 7.606, 18.629], [1.048, 9.372, 18.372], [6.368, 9.231, 18.44], [4.94, 7.716, 18.894], [10.258, 4.111, 18.941], [2.326, 4.144, 18.526], [6.112, 9.331, 20.54], [2.121, 5.821, 22.144], [10.239, 5.873, 17.047], [1.173, 5.816, 18.44], [9.13, 4.162, 17.111], [9.957, 0.569, 21.044], [3.659, 0.577, 17.305], [7.362, 9.322, 22.129], [2.236, 7.826, 13.38], [0.866, 9.322, 20.563], [5.018, 5.866, 17.163], [2.189, 0.578, 18.706], [2.121, 2.32, 22.144], [2.512, 5.906, 16.704], [9.954, 4.069, 21.047], [7.476, 0.405, 18.865], [7.362, 5.822, 22.131], [2.121, 9.321, 22.145], [8.839, 9.32, 20.747], [10.196, 7.728, 18.885], [4.934, 0.566, 18.871], [6.114, 2.32, 20.541], [1.14, 2.426, 18.345], [8.263, 3.445, 15.234], [7.747, 5.838, 16.868], [7.362, 2.318, 22.13], [3.27, 7.571, 22.56], [4.701, 4.074, 21.025], [3.863, 4.019, 17.07], [6.44, 5.677, 18.477], [0.867, 2.315, 20.562], [3.585, 2.322, 20.745], [8.86, 7.453, 17.374], [2.76, 6.099, 14.646], [10.158, 9.065, 16.517], [4.7, 7.575, 21.023], [4.702, 0.573, 21.024], [2.472, 0.04, 12.912], [0.826, 7.572, 22.521], [8.508, 4.068, 22.562], [7.112, 6.482, 14.175], [9.955, 7.571, 21.046], [7.509, 7.477, 18.868], [10.138, 0.565, 18.707], [4.16, 4.509, 15.037], [0.826, 0.573, 22.521], [8.512, 0.568, 22.563], [8.821, 7.607, 12.335], [8.84, 5.821, 20.752], [3.268, 4.073, 22.559], [5.014, 9.398, 16.841], [9.692, 0.862, 15.09], [6.162, 8.319, 14.984], [1.906, 9.269, 13.334], [7.43, 0.006, 13.383], [2.661, 2.281, 16.873], [4.114, 7.474, 15.22], [8.207, 6.332, 13.129], [0.017, 2.794, 16.799], [5.175, 2.293, 16.853], [9.175, 9.052, 12.965], [2.469, 9.404, 16.864], [0.5, 4.185, 12.533], [8.741, 0.754, 18.09], [6.345, 4.45, 14.195], [7.229, 1.231, 14.3], [0.83, 7.525, 13.876], [7.565, 3.874, 18.426]]}, "run_times": ["melt and quench of 2 cells with the learned potential PET-MAD, 64 runs (161 atoms): 2,073 to 7,025 s each on 4 vCPUs (AMD EPYC, Intel Xeon).", "r²SCAN relaxation, 128 runs (161 atoms): 112 to 794 s each on 16 vCPUs (AMD EPYC, Intel Xeon).", "HSE06 single point, 4 runs (161 atoms): 350 to 705 s each on 16 vCPUs (AMD EPYC, Intel Xeon)."]}